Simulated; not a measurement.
{"formula": "Ti2Ru3Al", "space_group": "P4/mmm", "property": "plasma frequency and Fermi velocity", "method": {"name": "r²SCAN", "program": "The DFT code and BoltzTraP2 26.3.1", "known_error": "In our tests on 28 metals, its plasma frequencies missed the measured ones by 13% in the median and were mostly too high, most of all in the magnets Fe and FeSn, at 1.7 and 2.6 times the measured."}, "notes": ["BoltzTraP2 interpolated the bands from 528 irreducible k-points. The sums over the Fermi surface are at 300 K, without spin–orbit coupling. The plasma frequency is Drude's, unscreened. All electrons are taken to have one mean free path λ, which isn't calculated. Correlations that make electrons heavier are left out."], "structure": {"cell": {"a": 3.048, "c": 9.062}, "sites": [["Ti", "2g", 0, 0, 0.1721], ["Ru", "1c", 0.5, 0.5, 0], ["Ru", "2h", 0.5, 0.5, 0.335], ["Al", "1b", 0, 0, 0.5]], "relaxed_in": "r²SCAN", "starting_structure": "a calculated one from the Alexandria database"}, "values": {"plasma_frequency_eV": 4.9, "rms_fermi_velocity_1e5_m_per_s": 5.42, "resistivity_times_mean_free_path_1e-16_ohm_m2": 12.6, "lowest_plasma_frequency_eV": 4.82, "highest_plasma_frequency_eV": 4.94, "resistivity_times_mean_free_path_along_best_axis_1e-16_ohm_m2": 11.0, "resistivity_times_mean_free_path_along_worst_axis_1e-16_ohm_m2": 13.6}, "ground_state": {"method": "r²SCAN", "program": "dft", "energy_above_hull_meV_per_atom": 11, "magnetic_order": "none"}, "notes_on_the_results": {"notes": ["The plasma frequency is 4.94 eV in the ab plane and 4.82 along c, with a root mean square of 4.90. On their own k-mesh, these sums have 0.44 states per eV and atom at the Fermi level.", "The resistivity times λ is 13.6 × 10⁻¹⁶ Ω m² in the ab plane and 11.0 along c, with a harmonic mean of 12.6."]}, "run_times": {"this_property": ["r²SCAN single point with band energies, 4 runs (6 atoms, 486 k-points): from 11 s (bands at 98 k-points) to 22 s (bands at 320 k-points) on 4 vCPUs (AMD EPYC), summing to 61 s.", "r²SCAN single point with band energies (6 atoms, 486 k-points, bands at 528 k-points): 7 s on 16 vCPUs (AMD EPYC).", "BoltzTraP2, band interpolation and Boltzmann transport, 3 runs (6 atoms, 6 bands): from 10 s (98 irreducible k-points) to 21 s (528 irreducible k-points) on 4 vCPUs (AMD EPYC), summing to 44 s.", "Together these used 8.9 vCPU-minutes."]}}